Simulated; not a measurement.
{"formula": "La2MgCo5B2", "space_group": "P4/mbm", "property": "relaxed structure and formation energy", "method": {"name": "r²SCAN", "program": "dft", "known_error": "On magnetic metals in our tests, it missed measured formation enthalpies by 0.08 eV per atom and volumes by 2% on average. Its competing phases and elements may have used any of our builds. Put on one zero, their energies agreed within 0.13 meV per atom in nine of ten, but about one magnetic run in fifty ended in another state."}, "notes": ["The hull is built from a list of measured and predicted phases of these elements, in the same method. Most of those were relaxed by a learned potential and then loosely by DFT, which in a few left the potential's cell as it was.", "In our tests the cohesive energies of 22 transition metals missed by 0.4 eV per atom on average, and a compound carries its elements' errors in proportion.", "The states at the Fermi level are averaged over about 0.1 eV.", "A label such as Co1 counts that element's sites, in the structure's order.", "Our list of phases has no other structure of this formula, so none was compared.", "r²SCAN puts the magnetic metals Cr, Fe and Co too low in energy beside many of their compounds, so one that has been made can seem unstable, most of all where that element is among its competing phases. In our tests, the formation energies of CoSb, Co₂P, Zr₂Co, HfCo₂, FeGe, FeSi and Cr₃Si lay about 0.1 to 0.2 eV per atom above measured ones, but those of Pt's alloys with Cr or Fe (CrPt₃, FePt, FePt₃ and Fe₃Pt) lay about as far below.", "A non-collinear magnetic order, of which none was calculated, may be lower.", "r²SCAN can give a metal moments that are too large, or that the real one lacks, and can choose the wrong order."], "caution": "Some of these results are doubtful; see the notes after them.", "values": {"formation_energy_eV_per_atom": -0.026, "energy_above_hull_meV_per_atom": 222, "cohesive_energy_eV_per_atom": 4.59, "band_gap_eV": 0.0, "states_at_fermi_level_per_eV_per_atom": 0.29, "unenhanced_sommerfeld_coefficient_mJ_per_K2_per_mol_of_atoms": 0.69, "density_g_per_cm3": 7.26, "volume_Å3_per_atom": 14.14, "magnetic_order": "ferrimagnetic", "kind_of_order_is_decided_in_this_method": false, "net_moment_μB_per_formula_unit": 0.54, "dimensions_of_bonding": 3, "is_polar": false, "nearest_neighbours_Å": {"Co–B": 2.09, "La–B": 2.78, "Mg–Co": 2.88}, "neighbours": {"La": "3 B (1 at 2.78 and 2 at 2.90 Å), 10 Co (2 at 2.89, 4 at 2.92 and 4 at 2.93 Å), 2 La at 3.08 Å and 2 Mg at 3.52 Å", "Mg": "8 Co at 2.88 Å, 2 Mg at 3.08 Å and 4 La at 3.52 Å", "Co1": "4 B at 2.19 Å, 4 Co at 2.54 Å and 4 La at 2.89 Å", "Co2": "2 B at 2.09 Å (95° apart), 2 Co at 2.52 and 2.54 Å, 2 Mg at 2.88 Å and 4 La (2 at 2.92 and 2 at 2.93 Å)", "B": "6 Co (4 at 2.09 and 2 at 2.19 Å) and 3 La (1 at 2.78 and 2 at 2.90 Å) [BCo₆La₃ tricapped trigonal prism]"}, "lowest_mixture_of_other_formulas": [{"formula": "LaCo2B2", "space_group": "I4/mmm", "share_of_atoms": 0.5, "formation_energy_eV_per_atom": -0.437, "structure_is_from": "the Materials Project"}, {"formula": "LaCo3", "space_group": "R-3m", "share_of_atoms": 0.227, "formation_energy_eV_per_atom": -0.036, "structure_is_from": "Alexandria"}, {"formula": "LaCo13", "space_group": "Fm-3c", "share_of_atoms": 0.14, "formation_energy_eV_per_atom": -0.012, "structure_is_from": "the Materials Project"}, {"formula": "LaMg3", "space_group": "Fm-3m", "share_of_atoms": 0.133, "formation_energy_eV_per_atom": -0.152, "structure_is_from": "the Materials Project"}], "energy_above_that_mixture_meV_per_atom": 222}, "structure": {"cell": {"a": 9.586, "c": 3.079}, "sites": [["La", "4g", 0.1803, 0.6803, 0], ["Mg", "2a", 0, 0, 0], ["Co", "2c", 0, 0.5, 0.5], ["Co", "8j", 0.0692, 0.2446, 0.5], ["B", "4g", 0.3854, 0.8854, 0]], "relaxed_in": "r²SCAN", "before_relaxation": {"source": "a guess, made by putting other elements into a known structure and scaling its cell", "space_group": "P4/mbm", "cell": {"a": 9.432, "c": 3.077}, "sites": [["La", "4g", 0.1754, 0.6754, 0], ["Mg", "2a", 0, 0, 0], ["Co", "2c", 0, 0.5, 0.5], ["Co", "8j", 0.0709, 0.2204, 0.5], ["B", "4g", 0.3755, 0.8755, 0]]}}, "notes_on_the_results": {"notes": ["DFT reaches this structure both by itself and after a learned potential has taken the relaxation's first steps. No distortion of lower symmetry was looked for, except any that an order of spins or orbitals brings, so the crystal may be unstable against one.", "The formation energy is relative to double hcp La, hcp Mg, ferromagnetic fcc Co (lower in r²SCAN than its usual form) and α-rhombohedral B.", "The magnetic order is undecided, since the lowest states are too close to rank with confidence.", "In its magnetic order, a distortion strains the crystal by up to 0.2% and shifts atoms by up to 0.04 Å, which is averaged out in the structure that is given.", "Its electrons could fill whole bands, but these overlap the next by at least 0.89 eV."]}, "run_times": {"relaxation_and_ground_state": ["The learned potential PET-OMat, first guess at the structure, which DFT may not use (20 atoms): 8 s on 4 vCPUs (Intel Xeon).", "r²SCAN single point, 5 runs (20 atoms): from 15 s (108 k-points, light settings) to 35 s (32 k-points, spin-polarised) on 4 vCPUs (Intel Xeon), summing to 2.2 min.", "r²SCAN single point, 86 runs (spin-polarised): from 11 s (20 atoms, 108 k-points, light settings) to 3.6 min (40 atoms, 96 k-points, light settings) on 16 vCPUs, summing to 53 min.", "r²SCAN relaxation (20 atoms, 144 k-points, spin-polarised, 7 steps): 5.7 min on 16 vCPUs (Intel Xeon).", "r²SCAN relaxation, 5 runs (20 atoms, spin-polarised): from 9 s (81 k-points, 5 steps) to 1.9 min (144 k-points, 6 steps) on 16 vCPUs, summing to 4.1 min.", "r²SCAN single point with band energies (20 atoms, 320 k-points, bands at 165 k-points, spin-polarised): 3.6 min on 16 vCPUs (Intel Xeon).", "Together these used 18 vCPU-hours."]}}